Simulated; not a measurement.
{"formula": "V6GaAl", "space_group": "Pm-3", "property": "relaxed structure and formation energy", "method": {"name": "r²SCAN", "program": "dft", "known_error": "On magnetic metals in our tests, it missed measured formation enthalpies by 0.08 eV per atom and volumes by 2% on average. Its competing phases and elements may have used one too. Put on one zero, their energies agreed within 0.13 meV per atom in nine of ten, but about one magnetic run in fifty ended in another state."}, "notes": ["A learned potential took the relaxation's first steps, and DFT finished it. No distortion of lower symmetry was looked for, except any that an order of spins or orbitals brings, so the crystal may be unstable against one.", "The hull is built from a list of measured and predicted phases of these elements, in the same method. Most of those were relaxed by a learned potential and then loosely by DFT, which in a few left the potential's cell as it was.", "In our tests the cohesive energies of 22 transition metals missed by 0.4 eV per atom on average, and a compound carries its elements' errors in proportion.", "The states at the Fermi level are averaged over about 0.1 eV.", "The formation energy is relative to bcc V, α-Ga and fcc Al.", "The relaxed crystal is itself among the listed phases, one from the Materials Project.", "r²SCAN can give a metal moments that are too large, or that the real one lacks, and can choose the wrong order."], "caution": "Some of these results are doubtful; see the notes after them.", "structure": {"cell": {"a": 4.827}, "sites": [["V", "6f", 0.2502, 0, 0.5], ["Ga", "1a", 0, 0, 0], ["Al", "1b", 0.5, 0.5, 0.5]], "relaxed_in": "r²SCAN", "before_relaxation": {"source": "a calculated one from the Materials Project", "space_group": "Pm-3", "cell": {"a": 4.775}, "sites": [["V", "6f", 0.2522, 0, 0.5], ["Ga", "1a", 0, 0, 0], ["Al", "1b", 0.5, 0.5, 0.5]]}}, "values": {"formation_energy_eV_per_atom": -0.216, "energy_above_hull_meV_per_atom": 62, "cohesive_energy_eV_per_atom": 4.52, "band_gap_eV": 0.0, "states_at_fermi_level_per_eV_per_atom": 0.91, "unenhanced_sommerfeld_coefficient_mJ_per_K2_per_mol_of_atoms": 2.14, "density_g_per_cm3": 5.94, "volume_Å3_per_atom": 14.06, "magnetic_order": "antiferromagnetic", "kind_of_order_is_decided_in_this_method": true, "net_moment_μB_per_formula_unit": 0.0, "dimensions_of_bonding": 3, "is_polar": false, "nearest_neighbours_Å": {"V–V": 2.41, "V–Al": 2.7, "V–Ga": 2.7}, "neighbours": {"V": "10 V (1 at 2.41, 1 at 2.42 and 8 at 2.96 Å), 2 Al at 2.70 Å and 2 Ga at 2.70 Å", "Ga": "12 V at 2.70 Å [icosahedron]", "Al": "12 V at 2.70 Å [icosahedron]"}, "lowest_mixture_of_other_formulas": [{"formula": "V3Al", "space_group": "Fm-3m", "share_of_atoms": 0.5, "formation_energy_eV_per_atom": -0.278, "structure_is_from": "our own calculations"}, {"formula": "V3Ga", "space_group": "Fm-3m", "share_of_atoms": 0.5, "formation_energy_eV_per_atom": -0.278, "structure_is_from": "our own calculations"}], "energy_above_that_mixture_meV_per_atom": 62}, "notes_on_the_results": {"notes": ["Another structure of this formula, one from Alexandria in space group Amm2, lies 4 meV per atom below the crystal, which counts as a tie, and its volume is about 4% smaller.", "In its magnetic order, a distortion strains the crystal by up to 0.9% and shifts atoms by up to 0.06 Å, which is averaged out in the structure that is given."]}, "run_times": {"relaxation_and_ground_state": ["The learned potential PET-OMat, first guess at the structure, which DFT may not use (8 atoms): 18 s on 4 vCPUs (AMD EPYC).", "r²SCAN single point, 8 runs (8 atoms): from 6 s (5×5×5 k-mesh, spin-polarised) to 33 s (432 k-points, spin-polarised, light settings) on 4 vCPUs (AMD EPYC), summing to 1.9 min.", "r²SCAN single point, 8 runs (spin-polarised): from 13 s (16 atoms, 6×6×6 k-mesh, light settings) to 36 s (16 atoms, 448 k-points) on 16 vCPUs (AMD EPYC), summing to 2.8 min.", "r²SCAN relaxation, 5 runs (spin-polarised): from 11 s (8 atoms, 432 k-points, 4 steps) to 1.8 min (16 atoms, 160 k-points, 9 steps) on 16 vCPUs (AMD EPYC), summing to 4.0 min.", "r²SCAN single point, 3 runs (8 atoms, 432 k-points, spin-polarised, light settings): 41 s to 2.2 min each on 4 vCPUs (AMD EPYC), summing to 5.0 min.", "r²SCAN single point, 2 runs (spin-polarised, light settings): 70 s (8 atoms, 432 k-points) and 76 s (16 atoms, 216 k-points) on 16 vCPUs (AMD EPYC).", "r²SCAN single point with band energies (8 atoms, 864 k-points, bands at 342 k-points, spin-polarised): 50 s on 16 vCPUs (AMD EPYC).", "Together these used 3.2 vCPU-hours."]}}